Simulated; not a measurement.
{"formula": "ZrTi2Ga", "space_group": "P4/mmm", "property": "relaxed structure and formation energy", "method": {"name": "r²SCAN", "program": "dft", "known_error": "On alloys and other crystals with few anions or none in our tests, it missed measured formation enthalpies by 0.05 eV per atom and volumes by 1.5% on average. Its competing phases and elements may have used any of our builds. Put on one zero, their energies agreed within 0.13 meV per atom in nine of ten, but about one magnetic run in fifty ended in another state."}, "notes": ["A learned potential took the relaxation's first steps, and DFT finished it. No distortion of lower symmetry was looked for, except any that an order of spins or orbitals brings, so the crystal may be unstable against one.", "The hull is built from a list of measured and predicted phases of these elements, in the same method. Most of those were relaxed by a learned potential and then loosely by DFT, which in a few left the potential's cell as it was.", "In our tests the cohesive energies of 22 transition metals missed by 0.4 eV per atom on average, and a compound carries its elements' errors in proportion.", "The states at the Fermi level are averaged over about 0.1 eV.", "The formation energy is relative to ω-Zr (lower in r²SCAN than its usual form), ω-Ti (lower in r²SCAN than its usual form) and α-Ga.", "Our list of phases has no other structure of this formula, so none was compared.", "r²SCAN can give a metal moments that are too large, or that the real one lacks, and can choose the wrong order."], "values": {"formation_energy_eV_per_atom": -0.326, "energy_above_hull_meV_per_atom": 75, "cohesive_energy_eV_per_atom": 4.8, "band_gap_eV": 0.0, "states_at_fermi_level_per_eV_per_atom": 0.57, "unenhanced_sommerfeld_coefficient_mJ_per_K2_per_mol_of_atoms": 1.35, "density_g_per_cm3": 5.95, "volume_Å3_per_atom": 17.91, "magnetic_order": "antiferromagnetic", "kind_of_order_is_decided_in_this_method": true, "net_moment_μB_per_formula_unit": 0.0, "dimensions_of_bonding": 3, "is_polar": false, "nearest_neighbours_Å": {"Ti–Ti": 2.92, "Zr–Ga": 2.92}, "neighbours": {"Zr": "4 Ga at 2.92 Å and 8 Ti at 2.95 Å [cuboctahedron]", "Ti": "4 Ti at 2.92 Å, 4 Zr at 2.95 Å and 4 Ga at 2.95 Å [cuboctahedron]", "Ga": "4 Zr at 2.92 Å and 8 Ti at 2.95 Å [cuboctahedron]"}, "lowest_mixture_of_other_formulas": [{"formula": "ZrTiGa", "space_group": "P4/nmm", "share_of_atoms": 0.75, "formation_energy_eV_per_atom": -0.535, "structure_is_from": "Alexandria"}, {"formula": "Ti", "share_of_atoms": 0.25}], "energy_above_that_mixture_meV_per_atom": 75}, "structure": {"cell": {"a": 4.128, "c": 4.205}, "sites": [["Zr", "1a", 0, 0, 0], ["Ti", "2e", 0, 0.5, 0.5], ["Ga", "1c", 0.5, 0.5, 0]], "relaxed_in": "r²SCAN", "before_relaxation": {"source": "a calculated one from the Alexandria database", "space_group": "P4/mmm", "cell": {"a": 4.133, "c": 4.159}, "sites": [["Zr", "1a", 0, 0, 0], ["Ti", "2e", 0, 0.5, 0.5], ["Ga", "1c", 0.5, 0.5, 0]]}}, "run_times": {"relaxation_and_ground_state": ["The learned potential PET-MAD, first guess at the structure, which DFT may not use (4 atoms): 18 s on 4 vCPUs (AMD EPYC).", "r²SCAN single point, 18 runs: from 5 s (4 atoms, 432 k-points, light settings) to 18 s (8 atoms, 216 k-points, spin-polarised, light settings) on 4 vCPUs (AMD EPYC), summing to 3.4 min.", "r²SCAN single point (8 atoms, 1,568 k-points, spin-polarised): 23 s on 16 vCPUs (AMD EPYC).", "r²SCAN relaxation, 2 runs (4 atoms, 588 k-points): 8 s (4 steps) and 12 s (6 steps) on 4 vCPUs (AMD EPYC).", "r²SCAN relaxation, 3 runs: from 9 s (8 atoms, 294 k-points, spin-polarised, 5 steps) to 10 s (4 atoms, 3,136 k-points, 4 steps) on 16 vCPUs (AMD EPYC), summing to 29 s.", "r²SCAN single point with band energies (8 atoms, 1,568 k-points, bands at 160 k-points, spin-polarised): 29 s on 16 vCPUs (AMD EPYC).", "Together these used 38 vCPU-minutes."]}}